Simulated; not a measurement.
{"formula": "Nb6GaSb", "space_group": "Pm-3", "property": "plasma frequency and Fermi velocity", "method": {"name": "r²SCAN", "program": "The DFT code and BoltzTraP2 26.3.1", "known_error": "In our tests on 28 metals, its plasma frequencies missed the measured ones by 13% in the median and were mostly too high, most of all in the magnets Fe and FeSn, at 1.7 and 2.6 times the measured."}, "notes": ["BoltzTraP2 interpolated the bands from 4255 irreducible k-points. The sums over the Fermi surface are at 300 K, without spin–orbit coupling. The plasma frequency is Drude's, unscreened. All electrons are taken to have one mean free path λ, which isn't calculated. Correlations that make electrons heavier are left out.", "These are the figures of the magnetic order that is given, and can change much with that order."], "caution": "The crystal's structure or ground state is in some doubt; see the notes after the results.", "structure": {"cell": {"a": 5.228}, "sites": [["Nb", "6f", 0.2487, 0, 0.5], ["Ga", "1a", 0, 0, 0], ["Sb", "1b", 0.5, 0.5, 0.5]], "relaxed_in": "r²SCAN", "starting_structure": "a calculated one from the Materials Project"}, "values": {"plasma_frequency_eV": 3.44, "rms_fermi_velocity_1e5_m_per_s": 2.63, "resistivity_times_mean_free_path_1e-16_ohm_m2": 12.0, "spin_polarisation_of_current_percent": -16}, "ground_state": {"method": "r²SCAN", "program": "dft", "energy_above_hull_meV_per_atom": 43, "magnetic_order": "ferromagnetic", "kind_of_order_is_decided_in_this_method": false}, "notes_on_the_results": {"notes": ["The mean plasma frequency is 2.23 eV for the majority spin and 2.63 eV for the minority spin, which add in squares. In these sums the two spins have 0.54 and 0.64 states per eV and atom, with root-mean-square velocities of 2.51 and 2.72 × 10⁵ m/s. With one relaxation time, the current's spin polarisation is 16%, in favour of the minority spin.", "The remaining notes are on the crystal's structure and ground state.", "The magnetic order is undecided, since the lowest states are too close to rank with confidence. DFT often gives a metal weak moments that the real one lacks, so this one's may not be real."]}, "run_times": {"this_property": ["r²SCAN single point with band energies, 16 runs (8 atoms, 686 k-points, spin-polarised): from 9 s (bands at 38 k-points) to 28 s (bands at 851 k-points) on 16 vCPUs (AMD EPYC), summing to 5.6 min.", "BoltzTraP2, band interpolation and Boltzmann transport, 5 runs (8 atoms, 20 bands): from 6 s (90 irreducible k-points) to 29 s (1,482 irreducible k-points) on 4 vCPUs (AMD EPYC), summing to 59 s.", "BoltzTraP2, band interpolation and Boltzmann transport (8 atoms, 20 bands, 4,255 irreducible k-points): 2.4 min on 32 vCPUs (AMD EPYC).", "Together these used 2.9 vCPU-hours."]}}